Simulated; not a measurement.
{"formula": "K3Ta2AsSe11", "space_group": "Cc", "property": "relaxed structure and ground state", "method": {"name": "r²SCAN", "program": "dft", "spin_orbit_shift_from": {"band gap": "r²SCAN+SOC", "formation energy": "r²SCAN+SOC"}, "in_general": "The crystal is relaxed with density functional theory in a plane-wave PAW code, using r²SCAN, a meta-GGA functional, with spin. DFT starts from a learned potential's guess (PET-MAD or PET-OMat) where that lies near the starting structure, and from the starting structure too where the guess goes far. A few collinear magnetic orders are tried wherever a moment survives, and the relaxation keeps the starting symmetry unless such an order lowers it. All this is at 0 K, for perfectly ordered crystals, without zero-point energy, spin–orbit coupling, a Hubbard U or long-range dispersion forces."}, "values": {"volume_Å3_per_atom": 28.92, "density_g_per_cm3": 4.81, "formation_energy_eV_per_atom": -0.854, "cohesive_energy_eV_per_atom": 3.74, "band_gap_eV": 1.5, "least_direct_gap_eV": 1.55, "formation_energy_with_spin_orbit_eV_per_atom": -0.852, "band_gap_with_spin_orbit_eV": 1.46, "magnetic_order": "none"}, "structure": {"cell": {"a": 15.069, "b": 13.179, "c": 10.06, "beta": 100.19}, "sites": [["K", "4a", 0, 0.0669, 0], ["K", "4a", 0.1178, 0.4148, 0.757], ["K", "4a", 0.2437, 0.0734, 0.6605], ["Ta", "4a", 0.1991, 0.2286, 0.2744], ["Ta", "4a", 0.3848, 0.2927, 0.0917], ["As", "4a", 0.4608, 0.1508, 0.8236], ["Se", "4a", 0.0363, 0.1689, 0.678], ["Se", "4a", 0.0895, 0.3069, 0.0744], ["Se", "4a", 0.1174, 0.3486, 0.4252], ["Se", "4a", 0.1298, 0.0778, 0.3301], ["Se", "4a", 0.2062, 0.2015, 0.0179], ["Se", "4a", 0.3001, 0.4613, 0.0277], ["Se", "4a", 0.3069, 0.4044, 0.2511], ["Se", "4a", 0.3292, 0.2506, 0.4833], ["Se", "4a", 0.3678, 0.1601, 0.2979], ["Se", "4a", 0.3941, 0.3138, 0.8352], ["Se", "4a", 0.3989, 0.0967, 0.0199]], "relaxed_in": "r²SCAN", "starting_structure": "a measured one from the Crystallography Open Database", "before_relaxation": {"space_group": "Cc", "cell": {"a": 14.924, "b": 12.938, "c": 9.943, "beta": 100.32}, "sites": [["K", "4a", 0, 0.0675, 0], ["K", "4a", 0.1196, 0.4193, 0.7515], ["K", "4a", 0.2468, 0.0768, 0.6657], ["Ta", "4a", 0.2014, 0.2274, 0.272], ["Ta", "4a", 0.3861, 0.2904, 0.0871], ["As", "4a", 0.4651, 0.1494, 0.818], ["Se", "4a", 0.0383, 0.1704, 0.6733], ["Se", "4a", 0.0902, 0.3098, 0.0718], ["Se", "4a", 0.1208, 0.3481, 0.4265], ["Se", "4a", 0.1297, 0.0765, 0.3289], ["Se", "4a", 0.2062, 0.2015, 0.0126], ["Se", "4a", 0.3006, 0.4625, 0.0241], ["Se", "4a", 0.3089, 0.4046, 0.2488], ["Se", "4a", 0.3337, 0.2471, 0.4821], ["Se", "4a", 0.3703, 0.1554, 0.2944], ["Se", "4a", 0.3952, 0.3136, 0.828], ["Se", "4a", 0.4006, 0.0925, 0.0125]]}}, "measured": ["Measured at an unlisted temperature: a = 14.924 Å, b = 12.938 Å, c = 9.943 Å and β = 100.32° (Do and Kanatzidis, Journal of Alloys and Compounds 381, 41, 2004; COD 1536479). The relaxed volume is 4.1% larger. In the measured cell, the relaxed fractional coordinates put every atom within 0.10 Å of its measured place."], "notes_on_the_results": {"notes": ["Relaxed K₃Ta₂AsSe₁₁: space group Cc, 34 atoms in the primitive cell, 28.92 Å³ per atom, 4.81 g/cm³", "Neighbours: K1 has 10 Se at 3.37 to 3.93 Å [1 more Se at 4.28 Å]. K2 has 10 Se at 3.45 to 4.09 Å and 1 As at 4.04 Å [2 more Se at 4.22 to 4.31 Å]. K3 has 10 Se at 3.29 to 4.11 Å and 1 As at 3.54 Å [2 more Se at 4.53 to 4.56 Å]. Ta1 has 7 Se at 2.36 to 2.86 Å [distorted TaSe₇ pentagonal bipyramid]. Ta2 has 7 Se at 2.35 to 2.92 Å [distorted TaSe₇ pentagonal bipyramid]. As has 3 Se (1 at 2.38, 1 at 2.40 and 1 at 2.44 Å) and 2 K at 3.54 and 4.04 Å. Se1 and Se4 have 1 Ta at 2.35 to 2.36 Å and 4 K at 3.29 to 3.64 Å. Se2 has 1 Se at 2.39 Å, 1 Ta at 2.58 Å (Se–Se–Ta 64°) and 3 K (1 at 3.47, 1 at 3.59 and 1 at 4.09 Å). Se3 has 1 As at 2.40 Å, 1 Ta at 2.64 Å (As–Se–Ta 106°) and 2 K at 3.45 and 3.55 Å. Se5 has 1 Se at 2.39 Å, 2 Ta at 2.63 and 2.92 Å and 4 K at 3.56 to 4.10 Å. Se6 and Se8 have 1 Se at 2.35 to 2.37 Å, 1 Ta at 2.59 to 2.62 Å (Se–Se–Ta 63 to 64°) and 2 K at 3.33 to 3.56 Å. Se7 and Se9 have 1 Se at 2.35 to 2.37 Å, 2 Ta at 2.60 to 2.86 Å and 2 K at 3.51 to 3.98 Å. Se10 has 1 As at 2.38 Å, 1 Ta at 2.62 Å (As–Se–Ta 93°) and 1 K at 3.93 Å. Se11 has 1 As at 2.44 Å, 1 Ta at 2.70 Å (As–Se–Ta 90°) and 3 K (1 at 3.70, 1 at 3.72 and 1 at 3.96 Å). The shortest Ta–Ta distance is 3.71 Å.", "Formation energy: −0.854 eV per atom, from bcc K (space group Im-3m), bcc Ta (space group Im-3m), black As (space group Cmce, not its usual form) and trigonal Se (space group P3_121).", "Magnetism: no moments survive from a start with parallel spins.", "Band gap (r²SCAN): 1.50 eV, indirect, from a point near k = (0, 0.67, 0) to a point near k = (0.89, 0, −0.58). The least direct gap is 1.55 eV, at a point near k = (0.7, 0, −0.58). Here k is in the reciprocal axes of the conventional cell.", "Band gap in r²SCAN, with spin–orbit coupling: 1.46 eV, against 1.50 eV without it. With it the least direct gap is 1.51 eV.", "In r²SCAN the coupling raises the formation energy by 0.002 eV per atom, to −0.852."]}, "run_times": {"this_calculation": ["The learned potential PET-MAD, first guess at the structure, which DFT may not use (34 atoms): 11 s on 4 vCPUs (Intel Xeon).", "r²SCAN single point, 2 runs (34 atoms): 27 s (12 k-points, spin-polarised) and 35 s (45 k-points) on 16 vCPUs (Intel Xeon).", "r²SCAN single point (34 atoms, 9 k-points): 38 s on 4 vCPUs (Intel Xeon).", "r²SCAN relaxation (34 atoms, 12 k-points, 8 steps): 48 s on 16 vCPUs (Intel Xeon).", "r²SCAN single point with band energies, 3 runs (34 atoms, 12 k-points): from 51 s (bands at 45 k-points) to 2.0 min (bands at 52 k-points) on 16 vCPUs, summing to 4.2 min.", "r²SCAN+SOC single point with band energies (34 atoms, 9 k-points, bands at 14 k-points): 1.7 min on 16 vCPUs (Intel Xeon).", "Together these used 2.1 vCPU-hours."]}}